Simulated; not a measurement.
{"formula": "Ca2Rh5Ga2Sb", "space_group": "P4/mbm", "property": "relaxed structure and formation energy", "method": {"name": "r²SCAN", "program": "dft", "known_error": "On alloys and other crystals with few anions or none in our tests, it missed measured formation enthalpies by 0.05 eV per atom and volumes by 1.5% on average. Its competing phases and elements may have used any of our builds. Put on one zero, their energies agreed within 0.13 meV per atom in nine of ten, but about one magnetic run in fifty ended in another state."}, "notes": ["A learned potential took the relaxation's first steps, and DFT finished it. No distortion of lower symmetry was looked for, except any that an order of spins or orbitals brings, so the crystal may be unstable against one.", "The values with spin–orbit coupling rest on a further run, with no atom moved. All the others leave it out.", "The hull is built from a list of measured and predicted phases of these elements, in the same method. Most of those were relaxed by a learned potential and then loosely by DFT, which in a few left the potential's cell as it was.", "In our tests the cohesive energies of 22 transition metals missed by 0.4 eV per atom on average, and a compound carries its elements' errors in proportion.", "The states at the Fermi level are averaged over about 0.1 eV.", "A label such as Rh1 counts that element's sites, in the structure's order.", "Our list of phases has no other structure of this formula, so none was compared."], "structure": {"cell": {"a": 9.858, "c": 3.497}, "sites": [["Ca", "4g", 0.1739, 0.6739, 0], ["Rh", "2c", 0, 0.5, 0.5], ["Rh", "8j", 0.067, 0.2056, 0.5], ["Ga", "4g", 0.3757, 0.8757, 0], ["Sb", "2a", 0, 0, 0]], "relaxed_in": "r²SCAN", "before_relaxation": {"source": "a calculated one from the Alexandria database", "space_group": "P4/mbm", "cell": {"a": 9.945, "c": 3.527}, "sites": [["Ca", "4g", 0.1739, 0.6739, 0], ["Rh", "2c", 0, 0.5, 0.5], ["Rh", "8j", 0.0662, 0.2049, 0.5], ["Ga", "4g", 0.3754, 0.8754, 0], ["Sb", "2a", 0, 0, 0]]}}, "values": {"formation_energy_eV_per_atom": -0.68, "energy_above_hull_meV_per_atom": 25, "cohesive_energy_eV_per_atom": 4.64, "band_gap_eV": 0.0, "states_at_fermi_level_per_eV_per_atom": 0.37, "unenhanced_sommerfeld_coefficient_mJ_per_K2_per_mol_of_atoms": 0.87, "density_g_per_cm3": 8.36, "volume_Å3_per_atom": 16.99, "magnetic_order": "none", "formation_energy_with_spin_orbit_eV_per_atom": -0.675, "band_gap_with_spin_orbit_eV": 0.0, "states_at_fermi_level_with_spin_orbit_per_eV_per_atom": 0.38, "dimensions_of_bonding": 3, "is_polar": false, "nearest_neighbours_Å": {"Rh–Ga": 2.46, "Rh–Sb": 2.76, "Ca–Ga": 2.81}, "neighbours": {"Ca": "3 Ga (1 at 2.81 and 2 at 2.98 Å), 10 Rh (2 at 2.99, 4 at 3.11 and 4 at 3.18 Å) and 2 Ca at 3.50 Å", "Rh1": "4 Ga at 2.46 Å, 4 Rh at 2.98 Å and 4 Ca at 2.99 Å", "Rh2": "2 Ga at 2.49 Å (89° apart), 2 Sb at 2.76 Å, 4 Rh (1 at 2.98, 2 at 3.01 and 1 at 3.17 Å) and 4 Ca (2 at 3.11 and 2 at 3.18 Å)", "Ga": "6 Rh (2 at 2.46 and 4 at 2.49 Å) and 3 Ca (1 at 2.81 and 2 at 2.98 Å)", "Sb": "8 Rh at 2.76 Å [cube]"}, "shortest_distances_of_other_pairs_Å": {"Ga–Ga": 3.46, "Sb–Sb": 3.5, "Ca–Sb": 3.64, "Ga–Sb": 3.9}, "lowest_mixture_of_other_formulas": [{"formula": "Ca2Rh3Sb", "space_group": "R-3m", "share_of_atoms": 0.6, "formation_energy_eV_per_atom": -0.69, "structure_is_from": "Alexandria"}, {"formula": "RhGa", "space_group": "Pm-3m", "share_of_atoms": 0.4, "formation_energy_eV_per_atom": -0.727, "structure_is_from": "the Materials Project"}], "energy_above_that_mixture_meV_per_atom": 25}, "notes_on_the_results": {"notes": ["The formation energy is relative to fcc Ca, fcc Rh, α-Ga and rhombohedral Sb.", "No lower state came from starting with parallel spins."]}, "run_times": {"relaxation_and_ground_state": ["The learned potential PET-MAD, first guess at the structure, which DFT may not use (20 atoms): 14 s on 4 vCPUs (Intel Xeon).", "r²SCAN single point, 4 runs (20 atoms): from 25 s (32 k-points, spin-polarised) to 59 s (90 k-points, spin-polarised, light settings) on 4 vCPUs, summing to 2.8 min.", "r²SCAN single point (20 atoms, 252 k-points): 31 s on 16 vCPUs (Intel Xeon).", "r²SCAN relaxation (20 atoms, 108 k-points, 6 steps): 24 s on 16 vCPUs (Intel Xeon).", "r²SCAN single point with band energies (20 atoms, 126 k-points, bands at 96 k-points): 22 s on 16 vCPUs (Intel Xeon).", "r²SCAN single point with density of states (20 atoms, 81 k-points, 648-point k-mesh for the density of states): 40 s on 16 vCPUs (Intel Xeon).", "r²SCAN+SOC single point with density of states (20 atoms, 81 k-points, 648-point k-mesh for the density of states): 95 s on 16 vCPUs (Intel Xeon).", "Together these used 69 vCPU-minutes."]}}